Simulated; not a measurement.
{"formula": "KMnNpTe3", "space_group": "P2_1/m", "property": "Mössbauer parameters", "of": {"nucleus": "237Np"}, "method": {"name": "r²SCAN+rVV10", "program": "dft", "known_error": "In our tests its isomer shifts missed 6 measured ones by 6 mm/s on average, of a range of 92."}, "notes": ["The parameters are for atoms at rest. They are calculated with harder PAW data than usual. Velocities are for the γ ray of 59.54 keV. The coupling is eQVzz, for the ground level's tabulated quadrupole moment Q of +3886 mb (Stone, IAEA, INDC(NDS)-0833, 2021).", "The isomer shift is against NpAl₂, from the density at the nucleus by a straight line that is fitted to the measured shifts of 6 sites. So few sites, of which only one is in a metal, make the known error itself unsure. The one of Np(VI) was missed by 16 mm/s when it was left out of the fit. We haven't compared this nucleus's calculated couplings with measured ones.", "Spin–orbit coupling is left out, which can move the gradients at and beside Np and Te. In our tests it moved some heavy elements' by next to nothing, and Bi's in Bi₂Se₃ by over half.", "The gradients are those of the magnetic state, whose order, uneven filling of the orbitals or slight distortion can give a site a gradient or an asymmetry that the structure's symmetry forbids.", "The remaining notes are on the crystal's structure and ground state.", "A partly filled 5f shell has several states in r²SCAN, and a calculation can end in one that is up to 0.1 eV per atom above the lowest, with another gap and another ranking of the magnetic orders.", "The ground state's moments on neptunium are the spins alone, without the orbital moments that spin–orbit coupling brings. The real moments on neptunium, and their order, may be quite different, or they may vanish.", "With moments on an open 5f shell, the gap in r²SCAN+rVV10 was typically one to two thirds of HSE06's in our tests, both without spin–orbit coupling, which may narrow them.", "r²SCAN+rVV10 can choose the wrong magnetic order, or give one to a crystal that really has none."], "structure": {"cell": {"a": 9.576, "b": 4.49, "c": 10.215, "beta": 105.27}, "sites": [["K", "2e", 0.1988, 0.25, 0.2345], ["Mn", "2e", 0.0791, 0.25, 0.5987], ["Np", "2e", 0.6722, 0.25, 0.1434], ["Te", "2e", 0.1001, 0.25, 0.8655], ["Te", "2e", 0.5458, 0.25, 0.8286], ["Te", "2e", 0.7904, 0.25, 0.4729]], "relaxed_in": "r²SCAN+rVV10", "starting_structure": "a calculated one from the Alexandria database"}, "values": {"sites": {"Np": {"isomer_shift_mm_per_s": 22, "quadrupole_coupling_mm_per_s": null}}}, "ground_state": {"method": "r²SCAN+rVV10", "program": "dft", "energy_above_hull_meV_per_atom": 14, "magnetic_order": "antiferromagnetic"}, "notes_on_the_results": {"notes": ["At Np the calculation gives a quadrupole coupling eQVzz of +17.66 mm/s, from Vzz = +9.03 along c and η = 0.33, with Vzz in 10²¹ V/m².", "No quadrupole coupling is given as a value, since the f shell may be partly filled, and this calculation can't be relied on for which of its orbitals are filled.", "No hyperfine field is given, since at Np it usually comes mostly from the 5f electrons' orbital moment, which needs spin–orbit coupling."]}, "run_times": {"this_property": ["r²SCAN+rVV10 single point with electric field gradients (24 atoms, 40 k-points, spin-polarised, 800 eV cutoff): 28 min on 32 vCPUs (Intel Xeon)."]}}